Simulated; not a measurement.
{"formula": "HoMn4Al8", "space_group": "I4/mmm", "property": "plasma frequency and Fermi velocity", "method": {"name": "r²SCAN", "program": "Our DFT code and BoltzTraP2 26.3.1", "known_error": "In our tests on 28 metals, its plasma frequencies missed the measured ones by 13% in the median and were mostly too high, most of all in the magnets Fe and FeSn, at 1.7 and 2.6 times the measured."}, "notes": ["BoltzTraP2 interpolated the bands from 2376 irreducible k-points. The sums over the Fermi surface are at 300 K, without spin–orbit coupling. The plasma frequency is Drude's, unscreened. All electrons are taken to have one mean free path λ, which isn't calculated. Correlations that make electrons heavier are left out.", "These are the figures of the magnetic order that is given, and can change much with that order.", "The remaining notes are on the crystal's structure and ground state.", "Ho is calculated as trivalent, with its 4f electrons held in the core, so their moment and levels are left out. Its PAW file is pslibrary's, regenerated with an added f projector that was set by agreement with VASP.", "A non-collinear magnetic order, of which none was calculated, may be lower.", "r²SCAN can give a metal moments that are too large, or that the real one lacks, and can choose the wrong order."], "caution": "The crystal's structure or ground state is in some doubt; see the notes after the results.", "structure": {"cell": {"a": 8.874, "c": 5.08}, "sites": [["Ho", "2a", 0, 0, 0], ["Mn", "8f", 0.25, 0.25, 0.25], ["Al", "8i", 0.3417, 0, 0], ["Al", "8j", 0.2793, 0.5, 0]], "relaxed_in": "r²SCAN", "starting_structure": "a calculated one from the Materials Project"}, "values": {"plasma_frequency_eV": 2.6, "rms_fermi_velocity_1e5_m_per_s": 3.7, "resistivity_times_mean_free_path_1e-16_ohm_m2": 28.3, "lowest_plasma_frequency_eV": 2.31, "highest_plasma_frequency_eV": 3.11, "resistivity_times_mean_free_path_along_best_axis_1e-16_ohm_m2": 19.6, "resistivity_times_mean_free_path_along_worst_axis_1e-16_ohm_m2": 36.3}, "ground_state": {"method": "r²SCAN", "program": "our DFT code", "energy_above_hull_meV_per_atom": 0, "magnetic_order_without_4f_moments": "antiferromagnetic"}, "notes_on_the_results": {"notes": ["The plasma frequency is 2.31 eV in the ab plane and 3.11 along c, with a root mean square of 2.60. On their own k-mesh, these sums have 0.29 states per eV and atom at the Fermi level.", "The resistivity times λ is 36.3 × 10⁻¹⁶ Ω m² in the ab plane and 19.6 along c, with a harmonic mean of 28.3.", "The remaining notes are on the crystal's structure and ground state.", "Against the structure on which the magnetic orders were first compared, the lowest one's relaxation strains the crystal by up to 2.3% and shifts atoms by up to 0.04 Å."]}, "run_times": {"this_property": ["Our DFT code, r²SCAN single point with band energies, 18 runs (26 atoms, 250 k-points, spin-polarised): from 24 s (bands at 30 k-points) to 87 s (bands at 320 k-points) on 16 vCPUs (AMD EPYC), summing to 20 min.", "BoltzTraP2, band interpolation and Boltzmann transport, 6 runs (26 atoms, 22 bands): from 4 s (30 irreducible k-points) to 77 s (2,376 irreducible k-points) on 4 vCPUs (AMD EPYC), summing to 1.8 min.", "Together these used 5.4 vCPU-hours."]}}